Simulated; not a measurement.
{"formula": "MnIr6Al5", "space_group": "Cmmm", "property": "surface energy and work function", "of": {"face": "(0 0 1)", "termination": "half a plane of MnAl2, with 3 Ir at 1.52 Å beneath it as cut"}, "method": {"name": "r²SCAN on a slab", "program": "dft", "known_error": "In our r²SCAN tests on four faces of Fe and Ni, work functions were 0.25 to 1.0 eV too low, and Fe's mean surface energy matched measurement; other magnets' are untested."}, "notes": ["The slab was started in the crystal's magnetic order, and no other was tried at the face.", "The surface stress is rough: in our test on one face of a metal, it went from 0.8 to 1.9 N/m with the mesh and the thickness.", "The moments are sizes, for each element's outermost atoms, however deep those lie. Each is within a sphere whose radius is about 0.4 of its atom's shortest bond, so a change in that bond at the face changes the value by that alone.", "The cut leaves half of one plane on each side, and a face that ends in a whole plane can have very different values.", "The cut breaks 29.6 Ir–Al (2.60 to 2.61 Å), 14.8 Al–Al (3.00 to 3.04 Å), 14.8 Mn–Ir (2.62 Å), 11.1 Ir–Ir (3.02 to 3.07 Å) and 11.1 Mn–Al (2.98 to 3.00 Å) bonds per nm², for the two new faces together.", "The slab is bare and stoichiometric. A learned potential (PET-OMat) chose its cut and starting positions, from which r²SCAN relaxed it. A reconstruction may have been missed, and no other thickness was tried.", "The values leave out spin–orbit coupling.", "The remaining notes are on the crystal's structure and ground state.", "r²SCAN can give a metal moments that are too large, or that the real one lacks, and can choose the wrong order."], "caution": "The crystal's structure or ground state is in some doubt; see the notes after the results.", "values": {"surface_energy_J_per_m2": 2.77, "work_function_eV": 4.08, "tensile_surface_stress_averaged_over_directions_N_per_m": 3.5, "outer_atoms_move_out_from_slab_middle_A": {"Mn": 0.0, "Al": -0.24}, "moment_within_spheres_of_topmost_atoms_μB": {"Mn": 4.14}, "their_moment_within_spheres_in_the_crystal_μB": {"Mn": 3.87}}, "structure": {"cell": {"a": 4.243, "b": 12.729, "c": 6.007}, "sites": [["Mn", "2a", 0, 0, 0], ["Ir", "4l", 0, 0.5, 0.2553], ["Ir", "8n", 0, 0.1686, 0.2513], ["Al", "2d", 0, 0, 0.5], ["Al", "4i", 0, 0.3355, 0], ["Al", "4j", 0, 0.3332, 0.5]], "relaxed_in": "r²SCAN", "starting_structure": "a calculated one from the Alexandria database", "slab": {"atoms": 48, "thickness_A": 12.0, "surface_cell": {"a": 6.71, "b": 8.49, "gamma": 71.6}}}, "ground_state": {"method": "r²SCAN", "program": "dft", "energy_above_hull_meV_per_atom": 0, "magnetic_order": "ferromagnetic", "kind_of_order_is_decided_in_this_method": false}, "notes_on_the_results": {"notes": ["Another cut of this face gives 3.0 J/m², as the mean of its two sides.", "Another cut of this face gives 2.81 J/m².", "The remaining notes are on the crystal's structure and ground state.", "The magnetic order is undecided, since the lowest states are too close to rank with confidence."]}, "run_times": {"this_property": ["The learned potential PET-OMat, first guess at the structure, which DFT may not use (12 atoms): 10 s on 4 vCPUs (AMD EPYC).", "The learned potential PET-OMat, screening and relaxations of candidate slabs, 4 runs: from 18 s (at most 96 atoms, 1 face) to 2.7 min (at most 96 atoms, 13 faces) on 16 vCPUs (Intel Xeon), summing to 4.2 min.", "r²SCAN relaxation in a fixed cell, 5 runs (spin-polarised, cell with vacuum): from 65 s (24 atoms, 54 k-points, 5 steps) to 3.0 min (48 atoms, 30 k-points, 4 steps) on 16 vCPUs (Intel Xeon), summing to 9.4 min.", "r²SCAN single point, 10 runs (spin-polarised): from 55 s (24 atoms, 117 k-points, cell with vacuum) to 5.3 min (48 atoms, 63 k-points, cell with vacuum) on 16 vCPUs (Intel Xeon), summing to 24 min.", "Together these used 10 vCPU-hours.", "These runs were for 5 cuts of its faces together."]}}